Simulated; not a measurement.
{"formula": "Zr3Ru2Pt", "space_group": "P4/mmm", "property": "Bader charges", "method": {"name": "r²SCAN, with Bader's analysis of the density", "program": "our DFT code", "known_error": "In our tests on over 100 crystals, our DFT code's and VASP's mean charges of an element differed by 0.01 e in the median, and by about 0.3 e at most, in perchlorates, where our DFT code's match a calculation with all the electrons."}, "notes": ["Sites are numbered by element in the order of the structure's list, and are given only where an element's atoms differ by 0.05 e or more.", "A Bader charge is not an oxidation state: in a salt it's usually smaller, and in an alloy it also counts how the atoms share the space.", "Our own script averages the atoms' charges, and gives any maximum of the density on a bond between two like atoms of a non-metal or metalloid to those atoms.", "Electrons between the atoms, as in an electride, count as an atom's unless the density has a maximum there.", "The values leave out spin–orbit coupling."], "values": {"mean_charges_e": {"Zr": 1.59, "Ru": -1.56, "Pt": -1.66}, "charges_of_unlike_sites_e": {"Zr1": 1.53, "Zr2": 1.62}, "mean_basin_volumes_Å3": {"Zr": 13.2, "Ru": 21.7, "Pt": 23.5}}, "structure": {"cell": {"a": 3.249, "c": 10.098}, "sites": [["Zr", "1a", 0, 0, 0], ["Zr", "2g", 0, 0, 0.3261], ["Ru", "2h", 0.5, 0.5, 0.1633], ["Pt", "1d", 0.5, 0.5, 0.5]], "relaxed_in": "r²SCAN", "starting_structure": "a calculated one from the Alexandria database"}, "ground_state": {"method": "r²SCAN", "program": "our DFT code", "energy_above_hull_meV_per_atom": 100, "magnetic_order": "none"}, "run_times": {"this_property": ["Our DFT code, r²SCAN single point with Bader charges (6 atoms, 864 k-points): 19 s on 4 vCPUs (Intel Xeon)."]}}